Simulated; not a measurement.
{"formula": "LaV2O6(IO3)", "space_group": "Pbcm", "property": "point defect", "of": {"defect": "Mo on V's site", "site": ["V", "4d", 0.1789, 0.7711, 0.25]}, "method": {"name": "r²SCAN supercell at one k-point, searched from several starting structures in PBEsol, relaxed in VASP, given its energies by single points in our DFT code, corrected for its size, and set against HSE06's band edges", "program": "VASP 6.6.1 for the supercells' structures, with our DFT code for their energies, our DFT code for the band edges and the permittivity, and pydefect 0.10.1 for the correction", "known_error": "Twenty donors' levels were 0.15 eV from measured ones on average, but the seven deeper than 0.1 eV were 0.4 off and the worst 1.4; formation energies were 0.5 eV off for Schottky and Frenkel pairs, nearly all in halides, and a like calculation of neutral oxygen vacancies was 0.8 eV off. All those tests but the oxygen vacancies' had VASP's energies for the supercells, and not our DFT code's. The cells weren't relaxed again in our DFT code, which would usually change the energies only slightly. A capture's relaxation and emission peak are more sensitive to that."}, "notes": ["Charges from +1 to −1 were calculated, in a supercell of 104 atoms whose images lie 10.2 Å apart. There, at one mean-value k-point, away from Γ, VASP relaxed eleven defect structures with PBEsol, and then, with r²SCAN, the best at each charge that the defect held. A relaxation stops, often at its first step in the second functional, once it is predicted to gain under 4 meV more in the first or 8 meV in the second, and that gain is counted. One that runs out of steps may have up to 50 meV left. The size correction (after Kumagai and Oba) uses a static permittivity of 12 to 22 by axis. Of two sites it is on the one that is lowest at a charge of +1, by 0.21 eV in PBEsol. Its other charges were started only there, and on another site its levels may differ.", "Only the nearest neighbours are listed, so longer bonds may be left out. In such a compound of V, HSE06's gap may be too wide as well as too narrow, and the levels' depths err with it. The edges' error also passes into the formation energies of charged states, and of those with a shallow or localised carrier.", "The remaining notes are on the crystal's structure and ground state.", "In our tests on thirteen oxides of pentavalent V, the gap in r²SCAN was from 13% narrower than the measured one to 30% wider, and more often wider."], "caution": "Some of these results are doubtful; see the notes after them.", "structure": {"cell": {"a": 7.105, "b": 14.63, "c": 7.285}, "sites": [["La", "4d", 0.1521, 0.0485, 0.25], ["V", "4c", 0.4726, 0.25, 0], ["V", "4d", 0.1789, 0.7711, 0.25], ["I", "4d", 0.2961, 0.4421, 0.25], ["O", "4c", 0.7442, 0.25, 0], ["O", "4d", 0.0095, 0.6951, 0.25], ["O", "4d", 0.0833, 0.8735, 0.25], ["O", "4d", 0.4619, 0.7768, 0.25], ["O", "4d", 0.4773, 0.9953, 0.25], ["O", "8e", 0.1761, 0.5082, 0.0718], ["O", "8e", 0.3404, 0.1591, 0.0416]], "relaxed_in": "r²SCAN", "starting_structure": "a measured one from the Crystallography Open Database"}, "values": {"host_band_gap_eV": 3.95, "stable_charges": [1, 0], "further_charges_may_be_stable": true, "transition_levels": [{"charges": "+1/0", "above_valence_band_eV": 3.15, "below_conduction_band_eV": 0.8}], "formation_energy_with_fermi_level_at_valence_band_top_eV": {"+1": -1.66, "0": 1.5}, "formation_energy_with_fermi_level_in_mid_gap_eV": 0.32, "growth_for_these_energies": {"chemical_potentials_from_elements_at_0_K_eV": {"Mo": -8.28, "V": -8.67}, "in_equilibrium_with": ["solid LaVO₄ from the Materials Project", "solid V₂O₅ from our own calculations", "solid MoO₃ from the Materials Project"]}, "unpaired_electrons": {"+1": 0, "0": 1}, "capture_of_a_carrier": {"charge_before": 0, "captures": "hole", "zero_phonon_line_eV": 3.15, "relaxation_energy_eV": null, "mean_phonon_energy_meV": null, "huang_rhys_factor": null, "classical_barrier_to_nonradiative_capture_eV": null, "emission_peak_if_radiative_eV": null, "emission_width_at_300_K_eV": null}}, "ground_state": {"method": "r²SCAN", "program": "our DFT code", "energy_above_hull_meV_per_atom": 0, "magnetic_order": "none"}, "notes_on_the_results": {"notes": ["Aligned by the mean electrostatic potential, HSE06's valence-band top lies 0.61 eV below r²SCAN's, and its conduction-band bottom 0.55 eV above r²SCAN's, whose gap is 2.80 eV with the supercell's settings. These values leave out spin–orbit coupling, which hardly changes the ground state's gap. Unless it is said below, a deep level stays put while those edges move, so its depth changes by that edge's shift.", "The formation energies and levels are from single points in our DFT code with r²SCAN, at the same k-point, on the structures that VASP relaxed: the perfect cell's and the defect's at charges of +1, 0 and −1. The elements' energies are our DFT code's too, as the chemical potentials are. The structures, the spins, the orbitals that decide which states count and the relaxation that follows a capture are VASP's. So are r²SCAN's own gap and band edges above, and the energy by which the perfect crystal traps a carrier, which therefore compares only roughly with the energies here.", "At a charge of +1, it has 5 O at 1.70 to 2.04 Å, where V had 5 O at 1.64 to 2.01 Å. At a charge of 0, with one unpaired electron and 76% of the atoms' spin on two V, it has 5 O at 1.72 to 2.01 Å, where V had 5 O at 1.64 to 2.01 Å.", "By these energies the crystal can't form from I₂ and O₂ at 1000 K and 1 bar (−1.06 eV for I and −1.10 eV for O), so the growth that needs the least of those gases is taken, whether or not it is the best.", "At a charge of 0 the defect can capture a hole from the valence-band top, which frees 3.15 eV. The energy that the atoms then give to phonons is too sensitive to the small forces that were left on the initial structure, so it isn't given, and nor is what follows from it. Any error in HSE06's gap passes into these energies. Transitions within Mo's own d or f shells weren't calculated. The hole is taken from its band's edge, though by this method it first traps itself in this crystal, by 0.57 eV, which would lower the zero-phonon line by as much.", "Where Mo has a partly filled d or f shell, its levels are less sure, since r²SCAN misplaces such a shell. At a charge of −1 the extra electrons spread widely from each of the search's usual starting structures that settled in PBEsol, whose conduction band lies too low. A DX centre isn't ruled out.", "These numbers aren't settled, and are only for information. With the Fermi level at the valence-band top, the formation energy came out at 6.25 eV at a charge of −1.", "With the Fermi level less than 1.66 eV above the valence-band top its energy is below zero, so it would form until it had pushed the Fermi level back."]}, "run_times": {"this_property": ["Our DFT code, r²SCAN single point (52 atoms, 18 k-points): 28 s on 4 vCPUs (AMD EPYC).", "Our DFT code, HSE06 single point with band energies (52 atoms, 18 k-points, bands at 1 k-point): 7.7 min on 32 vCPUs (AMD EPYC).", "Our DFT code, r²SCAN single point with band energies (52 atoms, 24 k-points, bands at 4 k-points): 16 s on 16 vCPUs (AMD EPYC).", "Our DFT code, r²SCAN DFPT Γ-point phonons, permittivity and Born charges with their ground state (52 atoms, 24 k-points, further k-points of its own for the field's response): 6.4 min on 16 vCPUs (AMD EPYC).", "pydefect, finite-size charge corrections, 13 runs: 2 to 3 s each on 4 vCPUs, summing to 28 s.", "Our DFT code, r²SCAN single point, 4 runs (104 atoms, 1 k-point): from 61 s to 4.3 min (spin-polarised) on 4 vCPUs (Intel Xeon), summing to 8.0 min.", "Its runs, timed or not, include those on the perfect crystal, and any on an element, but not those behind its hull of competing phases."]}}